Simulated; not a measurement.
{"material": "amorphous Ge₃₅Sb₁₄Se₅₁", "nominal_atomic_percent": {"Ge": 35.0, "Sb": 14.0, "Se": 51.0}, "how_its_cells_were_made": "A learned potential (a NEP) cooled 6 melts of about 100 atoms (starting temperature 1200 K) at 0.7 K/ps, under 0.3 GPa, and another, PET-MAD, annealed them. VASP, in r²SCAN+rVV10 without spin, then relaxed each glass's atoms and volume at 0 K. The melts were cooled under a load, which was chosen to bring six trial glasses near their measured densities. So fast a quench leaves more disorder than a real glass has, and the composition may really crystallise or unmix.", "cell": "Number 4 of 6. One cell's values scatter about the glass's.", "atoms_in_the_cell": {"Ge": 35, "Sb": 14, "Se": 51}, "structure": {"method": "A learned potential's quench, last relaxed in r²SCAN+rVV10 by our DFT code.", "cubic_cell_side_angstrom": 14.108, "positions_angstrom": {"Ge": [[4.81, 0.11, 13.36], [14.02, 8.33, 12.54], [7.15, 12.34, 7.85], [7.57, 5.36, 0.52], [11.87, 14.08, 1.11], [13.95, 5.05, 6.53], [7.62, 9.26, 4.59], [8.98, 6.11, 4.31], [3.29, 9.91, 3.62], [5.89, 10.13, 9.4], [2.6, 2.78, 0.38], [6.1, 9.59, 1.42], [8.46, 2.85, 3.7], [0.78, 6.11, 0.3], [3.81, 13.21, 4.08], [11.69, 1.38, 5.81], [10.9, 12.08, 6.81], [2.39, 4.34, 3.68], [9.13, 4.32, 8.08], [6.29, 3.34, 13.85], [5.34, 5.98, 5.92], [7.21, 0.68, 7.11], [6.04, 6.57, 9.22], [6.83, 11.41, 5.52], [1.48, 2.3, 8.11], [5.93, 13.44, 11.31], [3.46, 12.28, 0.16], [2.07, 6.11, 7.35], [9.33, 2.0, 13.89], [0.73, 4.32, 11.12], [12.55, 9.59, 11.0], [13.14, 11.35, 13.98], [4.5, 10.61, 12.57], [1.6, 1.91, 4.02], [12.64, 6.99, 8.85]], "Sb": [[4.29, 13.3, 9.1], [9.75, 9.66, 2.94], [7.25, 7.35, 12.56], [9.78, 5.97, 12.01], [2.1, 13.83, 11.03], [7.78, 12.99, 3.5], [11.36, 0.06, 11.76], [3.42, 2.0, 12.07], [0.14, 10.38, 7.65], [6.36, 2.99, 11.1], [6.46, 1.22, 4.55], [0.11, 7.71, 3.58], [2.2, 0.17, 6.03], [0.03, 12.83, 4.8]], "Se": [[4.64, 8.6, 13.96], [7.21, 4.95, 3.03], [2.39, 4.57, 9.33], [4.4, 11.17, 5.6], [9.19, 1.84, 7.85], [13.19, 2.9, 7.3], [7.8, 0.72, 10.96], [1.68, 6.7, 12.24], [5.33, 5.89, 11.41], [9.79, 13.51, 13.77], [3.65, 9.72, 10.55], [6.53, 4.64, 7.87], [10.1, 1.91, 2.28], [0.44, 3.81, 0.67], [6.81, 11.18, 11.63], [13.44, 11.48, 9.91], [12.52, 13.7, 7.4], [5.83, 8.22, 3.35], [7.7, 8.16, 9.73], [12.67, 5.09, 10.23], [8.27, 7.53, 6.09], [8.38, 9.62, 0.72], [10.98, 8.47, 9.68], [12.74, 7.13, 0.08], [12.01, 9.99, 6.34], [4.29, 4.44, 0.67], [5.12, 1.48, 8.18], [8.9, 3.9, 10.72], [14.05, 5.03, 4.09], [6.38, 1.15, 0.75], [12.05, 6.56, 6.6], [2.39, 0.94, 1.88], [1.03, 10.12, 13.67], [4.51, 7.58, 7.75], [11.59, 2.38, 12.76], [0.62, 8.12, 8.96], [3.4, 4.26, 5.98], [10.21, 13.0, 4.71], [10.58, 7.21, 2.99], [13.56, 13.59, 13.23], [11.26, 10.45, 12.8], [9.88, 4.14, 5.23], [2.07, 7.26, 1.94], [12.38, 11.73, 2.04], [5.31, 11.81, 1.84], [1.81, 8.57, 5.3], [13.39, 1.02, 3.73], [1.82, 11.98, 2.99], [9.9, 4.93, 0.27], [9.37, 11.72, 8.57], [0.25, 1.19, 9.99]]}}, "density": {"method": "The volume that VASP's r²SCAN+rVV10 gave after the learned potential's quench.", "known_error": "It was about 4% under the measured density in 32 chalcogenide glasses and films.", "g_per_cm3": 4.89}, "thermal_conductivity": {"method": "Calculated by the harmonic theory of Allen and Feldman, in r²SCAN+rVV10 without spin, by our plane-wave PAW DFT code. That relaxed the cell's atoms again at its volume, to 0.003 eV/Å, and found its force constants by perturbation theory, at 300 eV and Γ. They were interpolated to 4×4×4 wavevectors, with the long-ranged forces of the Born charges. A mode's diffusivity sums its couplings to the others by the heat flux, and we gave that sum's delta function a Gaussian's standard deviation of 0.4 meV, which is four spacings of the lower half of the modes. The modes have Bose–Einstein statistics, and the structure is frozen at every temperature. Anharmonicity, the long free paths of sound waves, any electrons' heat and a film's interfaces are left out.", "known_error": "It usually reads low, and it failed its check on changes. For about 35 chalcogenide glasses and films at room temperature, it gave a median of about 0.75 of the measured value, and 0.6 to 1.15 for eight in ten. Most bulk selenides read about 0.7, as did Ge₂Sb₂Te₅, the best-measured film, while one laboratory's films and two Te-rich glasses mostly read high. It followed the changes among bulk Ge–Ga–Se glasses, but among like tellurides it did worse than assuming none. Other temperatures are unchecked, and many such glasses soften or crystallise below 600 K.", "at_300_k_w_per_m_k": 0.165, "along_x_y_and_z_at_300_k_w_per_m_k": [0.132, 0.196, 0.167], "by_temperature_w_per_m_k": {"100 K": 0.148, "150 K": 0.158, "200 K": 0.162, "250 K": 0.164, "300 K": 0.165, "400 K": 0.166, "500 K": 0.167, "600 K": 0.167}}, "dielectric_response": {"method": "Perturbation theory in r²SCAN+rVV10 by our DFT code, on one shifted k-point, with the ions' part from the harmonic modes at Γ. One soft mode can dominate that part in a cell.", "known_error": "These weren't checked against measurements, and defect levels in a quenched cell's gap can inflate them. In 99 chalcogenide cells the electronic constant was a median 6% above that of a method in VASP, and the static one 9%. In this cell, the program warned that the k-points may be too few for this response.", "electronic_dielectric_constant": 11.0, "static_dielectric_constant": 19.0, "mean_born_charges_e": {"Ge": 2.14, "Sb": 1.47, "Se": -1.87}}, "run_times": ["r²SCAN+rVV10 relaxation, perturbation theory with a field and Allen–Feldman sums in our DFT code (100 atoms): 989 s on 16 vCPUs (AMD EPYC)."]}